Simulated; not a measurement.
{"film": "amorphous In–Ga oxide (In:Ga = 1:2)", "defect": "one added H", "method": "Plane-wave PAW DFT in VASP 6.6.1, with the potentials In_d, Ga_d_GW, Zn, O and H, at 450 eV, in a periodic amorphous cell of about 72 metal atoms, made self-consistent at the one k-point (¼, ¼, ¼). Each run begins with a rough one in PBEsol, which in a charged cell gives a BRMIX warning, as it starts from neutral atoms. Every run is a single point at a structure that r²SCAN relaxed in our DFT code, in a cell that a learned potential had quenched. A defect's structure is a minimum from a search about one site. It needn't be the lowest there, nor its charge the stable one. The cell has one defect for about 100 O, and a uniform background cancels any charge. Its O are matched to the perfect film's by the least movement, which also names any vacant site, and a distance from the defect is from the nearest of that site and its H. r²SCAN and LAK are meta-GGAs, and HSE06 is a screened hybrid. A shift is a core electron's binding energy, as XPS sees it, less its element's mean in the perfect cell. An initial-state shift has no hole, and is that of the depth of r²SCAN's 1s level, for the metals too. A shift with the hole comes from the cost in total energy of taking an electron from one atom's O 1s, In 3d, Ga 2p or Zn 2p shell and out of the cell, while the valence electrons relax, without spin, and the atoms and the other core electrons are held. That cost less the 1s level's depth is set against its mean over eight O, or two atoms of that metal, drawn at random from the perfect cell, and the difference is added to the initial-state shift. A defect's cell is aligned with the perfect one on the levels of the half of the atoms that lie furthest from the defect. The atoms described are any hydroxyl's O, the nearest metal to any H on metal and, where electrons are trapped, the nearby metal or pair of metals whose spheres gain most s electrons in r²SCAN. Beside an H, those must also match the metals that hold the electrons in our DFT code. If that leaves no O or no metal, the most changed one is added, which is that within 4 Å whose 1s level the defect moves most, up or down. In, Ga and Zn count as bonded to O within 2.65, 2.35 and 2.5 Å, and to H within 2.45, 2.2 and 2.25, and H to O within 1.3.", "film's_making": "The film is modelled by 8 cubic, periodic and stoichiometric cells of 180 atoms, with no surface and no hydrogen of their own. A learned potential cooled each from a melt, at 10 K/ps from 1,900 to 700 K, at no pressure. r²SCAN relaxed the cells to zero pressure, though a cube keeps a shear stress of about 1 GPa, and aged them: it put a vacancy (neutral, and +2) or a proton at each O, or a hydride beside each metal atom, relaxed, undid that and relaxed again, and kept any form that was over 0.04 eV lower with no O–O or metal–metal bond. A wider search can still find lower ones. A sputtered or ALD film isn't made so, and its structure may differ.", "known_errors": "An initial-state shift can have the wrong sign beside a defect: in our first 450 or so defects, r²SCAN's hole added 0.4 to 1.0 eV at a hydroxyl, and took 0.3 to 1.0 eV from a metal with trapped electrons, 0.2 ± 0.1 from a hydride's metal and 0.1 ± 0.2 from an O beside a vacancy. Beside a charged defect that was alone, with no free carriers, the shifts would be roughly 0.2 eV higher for each positive charge and lower for each negative one, which can be 100% of them, and that isn't added. The few drawn atoms leave the zero of the shifts with a hole unsure by about 0.04 eV, or 8% of a shift of 0.5 eV. In five defects' cells, a cutoff of 600 eV or four k-points moved r²SCAN's shifts by at most 0.01 eV, or 2% of their mean size. Between gases, such shifts were within about 5% of those of PySCF with all electrons, though each metal had only two or three gases. No larger cell was tried, and no second code has repeated a film.", "lab_check": "Against hydroxyls' measured O 1s shifts in eight crystalline hydroxides and oxyhydroxides, r²SCAN's were 14% (0.16 eV) off on average, mostly too small, which passes our bar of 25%. LAK's and HSE06's were 12% off. In amorphous InGaZnO₄, ZnGa₂O₄ and ZnAl₂O₄, seven separations of O 1s from a metal's line, less the same in that metal's own oxide, were 92% (0.23 eV) off in r²SCAN, which misses that bar, though the sources themselves scatter by 0.1 to 0.3 eV. The shifts of metal–metal bonds in GaSe and InSe had the right sign and were 33% too small, but are too few for a test. No shift at a vacancy or a hydride was checked.", "series": "XPS shifts: added H atoms in amorphous In–Ga oxide (In:Ga = 1:2)", "cell": {"name": "cell 6, site 169", "atoms_with_no_defect": "In24 Ga48 O108", "side_Å": 13.07, "film's_density_g/cm³": 5.82}, "charge": "−1", "hydrogen_is": "a hydroxyl", "atoms_within_4_Å_of_the_defect_or_described_below,_by_their_numbers_in_this_cell,_xyz_in_Å": "H 180: 0.00 0.00 0.00; O 159: -0.22 -0.92 -0.27; O 83: 0.38 1.36 1.21; Ga 67: -0.26 -1.29 -2.05; Ga 39: 0.38 -2.10 1.32; O 82: -2.29 1.04 0.05; O 169: 2.27 0.91 -0.62; O 138: -0.98 -1.15 2.24; Ga 37: 2.24 0.95 1.27; Ga 58: -1.11 2.42 0.86; O 101: 0.85 -0.34 -3.08; In 2: -0.17 0.55 3.18; In 1: -2.87 -0.22 1.58; Ga 51: -2.87 0.44 -1.64; O 75: -2.10 -1.11 -2.38; In 0: 2.72 -2.03 -0.02; O 168: -1.73 1.65 -2.57; Ga 53: 2.06 2.05 -2.06; O 132: 1.88 0.09 3.04; O 149: -1.81 1.82 2.63; O 125: -0.80 -3.50 0.86; O 90: -0.38 -3.12 -2.33", "about_this_form": ["In r²SCAN this form's highest filled level lies over the conduction edge or within 0.3 eV of it, so in a larger cell the band may take its electrons.", "Its H is bonded as at charge +1, and metals nearby trap the two further electrons. Except in Ga-rich films with no In, such forms nearly always lie over their site's form at +1 in HSE06, even with the Fermi level at the conduction edge."], "atoms": [{"line": "O 1s of atom 159", "is": "a hydroxyl's O", "neighbours_(and_how_many_O_each_metal_has)": "Ga at 1.81 Å (4 O), Ga at 2.06 Å (4 O); H at 0.981 Å", "from_the_defect_Å": 0.98, "in_the_perfect_film": "Ga at 1.86 Å (4 O), Ga at 1.86 Å (4 O), In at 2.11 Å (5 O)", "moved_from_there_Å": 1.18, "initial-state_shift_in_r²SCAN_eV": 0.18, "of_which_the_change_from_the_perfect_film_eV": -0.3, "shift_with_the_hole_eV": {"r²SCAN": 0.57, "LAK": 0.64, "HSE06": 0.51}}, {"line": "In 3d of atom 0", "is": "a metal with a share of the trapped electrons", "neighbours": "O at 2.11, 2.22, 2.31 and 2.45 Å; nearest metal Ga at 2.69 Å", "from_the_defect_Å": 3.39, "in_the_perfect_film": "O at 2.05, 2.11, 2.17, 2.17 and 2.24 Å; nearest metal Ga at 3.13 Å", "moved_from_there_Å": 0.15, "s_electrons_gained_in_r²SCAN": 0.21, "initial-state_shift_in_r²SCAN_eV": -0.11, "of_which_the_change_from_the_perfect_film_eV": -0.35, "shift_with_the_hole_eV": {"r²SCAN": -0.81, "LAK": -0.82, "HSE06": -0.9}}], "other_atoms_within_4_Å": {"columns": "the atom (and its neighbours), its distance from the defect in Å, its initial-state shift in r²SCAN, and the change in that from the perfect film, in eV", "rows": ["O 83 (InGa2) 1.86 -0.55 0.31", "Ga 67 (4 O) 2.43 -0.10 -0.27", "Ga 39 (4 O) 2.50 -0.17 -0.18", "O 82 (InGa2) 2.52 -0.29 -0.04", "O 169 (Ga3) 2.52 -0.51 0.07", "O 138 (In2Ga) 2.70 -0.53 -0.33", "Ga 37 (5 O) 2.74 -0.02 0.11", "Ga 58 (5 O) 2.80 -0.03 0.13", "O 101 (InGa2) 3.22 -0.20 0.02", "In 2 (6 O) 3.23 -0.28 0.11", "In 1 (6 O) 3.28 0.28 0.06", "Ga 51 (5 O) 3.34 0.18 -0.01", "O 75 (Ga3) 3.36 -0.03 -0.25", "O 168 (InGa2) 3.51 -0.13 -0.01", "Ga 53 (4 O) 3.56 -0.21 0.07", "O 132 (In2Ga2, was In2Ga) 3.58 -0.03 0.11", "O 149 (In2Ga2) 3.68 0.09 0.10", "O 125 (InGa2) 3.69 0.04 -0.23", "O 90 (In2Ga2) 3.91 0.37 0.01"]}, "initial-state_shifts_in_r²SCAN_of_the_cell's_107_O_other_than_a_hydroxyl's": {"mean_change_from_the_perfect_film_of_the_11_within_4_Å_eV": -0.02, "greatest_eV": {"here": 0.8, "at_the_same_sites_in_the_perfect_film": 0.97}, "number_over_+0.8_eV": {"here": 0, "at_the_same_sites_in_the_perfect_film": 2}}, "rough_addition_to_the_shifts_beside_the_defect_if_it_were_alone,_with_no_background_or_free_carriers,_as_a_point_charge_in_the_film's_calculated_static_permittivity_eV": -0.2, "mean_seconds_for_one_hole_on_16_vCPUs,_with_the_last_two_starting_from_r²SCAN's_orbitals": {"the start in PBEsol": 260, "r²SCAN": 416, "LAK": 616, "HSE06": 2778}, "run_times": ["r²SCAN ground state, with core levels and field gradients, in VASP, 2 runs (180 to 181 atoms): 451 to 742 s each on 16 vCPUs (Intel Xeon).", "single points with a core hole in r²SCAN, then LAK, then HSE06, in VASP, 2 runs (181 atoms): 4,055 to 4,088 s each on 16 vCPUs (AMD EPYC, Intel Xeon).", "LAK ground state, with core levels and field gradients, in VASP (181 atoms): 949 s on 16 vCPUs (AMD EPYC).", "HSE06 ground state, with core levels and field gradients, in VASP (181 atoms): 4,638 s on 16 vCPUs (Intel Xeon)."]}